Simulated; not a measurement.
{"formula": "Cu2MgSiS4", "space_group": "Pmn2_1", "property": "vacancy", "of": {"defect": "S vacancy", "site": ["S", "2a", 0, 0.3587, 0.889], "charge": 0}, "method": {"name": "r²SCAN supercell, relaxed in a fixed cell", "program": "dft", "known_error": "In 25 pure metals the vacancy's energy was 0.3 eV from the measured one on average and up to 1.1 eV off, and five vacancies other than O's in compounds with a gap were 0.2 to 1.1 eV too low; no alloy or metallic compound was checked, and of magnetic compounds only two oxides, whose O vacancies were 0.3 and 0.9 eV too high."}, "notes": ["It is in a supercell of 64 atoms that repeats every 11.7 Å.", "In the compound the chemical potential of S is at most its element's, and wherever it is lower, the vacancy costs less by as much.", "Only the neutral defect was calculated, though in a crystal with a gap a charged one may cost less.", "An element's sites are numbered in the order in which the structure lists them.", "The remaining notes are on the crystal's structure and ground state.", "r²SCAN puts Cu's and Ag's filled d levels too high, so such a compound's gap is typically 0.6 to 1.1 eV too narrow, and can close."], "values": {"formation_energy_with_its_atom_put_in_its_element_eV": 3.28, "the_same_with_no_atom_moved_eV": 4.09, "element_as": "orthorhombic S₈ (space group Fddd)", "change_of_net_moment_muB": 0.0}, "structure": {"cell": {"a": 7.543, "b": 6.406, "c": 6.17}, "sites": [["Cu", "4b", 0.2479, 0.1766, 0], ["Mg", "2a", 0, 0.3439, 0.4897], ["Si", "2a", 0, 0.678, 0.9919], ["S", "2a", 0, 0.3587, 0.889], ["S", "2a", 0, 0.6953, 0.3389], ["S", "4b", 0.2284, 0.8379, 0.8691]], "relaxed_in": "r²SCAN", "starting_structure": "a measured one from the Crystallography Open Database"}, "ground_state": {"method": "r²SCAN", "program": "dft", "energy_above_hull_meV_per_atom": 2, "magnetic_order": "none"}, "notes_on_the_results": {"notes": ["Of the sites that DFT relaxed, the cheapest is S1.", "Relaxing moves the nearest atoms: 1 Si by 0.32 Å inwards; 2 Cu by 0.54 Å outwards on average; 1 Mg by 0.44 Å inwards. The distances that shorten by 0.4 Å or more, to under 3.6 Å, are 1 Mg–Si from 3.77 to 2.91 Å, 2 Cu–Mg from 3.84 to 3.40 Å and 2 Cu–Cu from 3.80 to 3.37 Å.", "The crystal's gap in r²SCAN is 2.22 eV, and the vacancy leaves no level deep in it, and no free electrons or holes. Its filled levels lie in the valence band or near it, so any electrons that it frees lie that low, which doesn't rule out a deep donor.", "A learned potential (PET-OMat) gave DFT its first guesses. It also pushed the atoms around this vacancy to look for other minima, and the lowest that it reached in that way led DFT to a higher form. From the undistorted crystal, DFT reached the same energy. Also relaxed: S2 from its first guess, 0.01 eV higher (its largest move is Mg's 0.54 Å and its shortest new contact is Mg–Si at 2.89 Å); S2 from a pushed guess, 0.04 eV higher (its largest move is Cu's 0.87 Å and its shortest new contact is Cu–Cu at 2.50 Å); S1 from a pushed guess, 0.11 eV higher (its largest move is Cu's 0.87 Å and its shortest new contact is Cu–Cu at 2.50 Å); S3 from a pushed guess, 0.13 eV higher; S3 from its first guess, 0.18 eV higher."]}, "run_times": {"this_property": ["The learned potential PET-OMat, relaxations of a supercell with a vacancy (63 atoms, 3 defect positions): 47 s on 16 vCPUs (AMD EPYC).", "r²SCAN relaxation in a fixed cell, 10 runs (8 k-points): from 18 s (63 atoms, 4 steps) to 48 s (63 atoms, 10 steps) on 16 vCPUs (AMD EPYC), summing to 5.3 min.", "r²SCAN single point, 26 runs (63 atoms): from 13 s (8 k-points) to 51 s (8 k-points, spin-polarised) on 16 vCPUs (AMD EPYC), summing to 14 min.", "r²SCAN single point, 2 runs (16 atoms): 12 s (32 k-points) and 16 s (64 k-points) on 4 vCPUs (AMD EPYC).", "Together these used 5.3 vCPU-hours.", "Its runs, timed or not, include those on the perfect crystal, but not any shared ones behind its element's energy."]}}